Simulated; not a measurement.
{"formula": "Ti2Si", "space_group": "I4/mcm", "property": "pair of antisites", "of": {"defect": "Si and Ti on each other's sites", "charge": 0}, "method": {"name": "r²SCAN supercell, relaxed in a fixed cell", "program": "dft", "known_error": "It wasn't checked against measurement; in our tests larger cells changed it by up to 0.52 eV, and may change it by more where the two atoms aren't neighbours or leave their sites."}, "notes": ["Two nearby atoms of unlike elements, from among Si and Ti, were exchanged in a supercell of 48 atoms that repeats every 9.8 Å, and all atoms were relaxed in the fixed cell."], "values": {"energy_to_exchange_two_nearby_atoms_eV": 3.92}, "structure": {"cell": {"a": 6.134, "c": 4.919}, "sites": [["Ti", "8h", 0.1537, 0.6537, 0], ["Si", "4a", 0, 0, 0.25]], "relaxed_in": "r²SCAN", "starting_structure": "a calculated one, made by putting other elements into a structure from the Materials Project or the Crystallography Open Database and relaxing it with the learned potential PET-OMat"}, "ground_state": {"method": "r²SCAN", "program": "dft", "energy_above_hull_meV_per_atom": 0, "magnetic_order": "none"}, "notes_on_the_results": {"notes": ["The pair is Si–Ti (2.63 Å), whose exchange takes 3.92 eV.", "The mean distance to the atoms that were nearest to each site goes from 2.60 to 2.76 Å with Ti on Si's site (7 Ti and 3 Si, which end at 2.47 to 3.13 Å) and from 2.64 to 2.64 Å with Si on Ti's site (2 Ti and 3 Si, which end at 2.37 to 3.15 Å). Those atoms are each site's nearest before the swap, and needn't be so afterwards. The distances that shorten by 0.4 Å or more, to under 3.6 Å, are 1 Si–Ti from 3.10 to 2.62 Å and 1 Si–Ti from 3.29 to 2.78 Å. In all, 1 Si and 1 Ti move by 0.6 to 0.7 Å.", "The exchanged atoms' moments: Ti +0.8 μB, against +0.0 on its own site. Each is counted in a sphere whose size follows the atom's shortest bond, so part of a change can come from that. It has a moment of 2.42 μB.", "A learned potential (PET-OMat) gave DFT its first guess, and found no other low minimum by pushing the atoms around this pair, leaving aside any in which it goes back."]}, "run_times": {"this_property": ["The learned potential PET-OMat, relaxations of a supercell with an antisite pair (48 atoms, 1 defect position): 35 s on 16 vCPUs (Intel Xeon).", "r²SCAN relaxation in a fixed cell, 2 runs (48 atoms, 3×3×3 k-mesh): 5 s (4 steps) and 5 s (6 steps) on one H100 GPU.", "r²SCAN relaxation in a fixed cell (48 atoms, 3×3×3 k-mesh, spin-polarised, 5 steps): 6.7 min on 16 vCPUs (Intel Xeon).", "r²SCAN single point, 2 runs (48 atoms, spin-polarised): 2.5 min (3×3×3 k-mesh) and 11 min (192 k-points) on 16 vCPUs.", "r²SCAN single point, 3 runs: from 6 s (6 atoms, 6×6×6 k-mesh) to 14 min (48 atoms, 3×3×3 k-mesh, spin-polarised) on 4 vCPUs, summing to 15 min.", "Together these used 6.6 vCPU-hours and 10 s of an H100.", "Its runs, timed or not, include those on the perfect crystal."]}}